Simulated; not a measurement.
{"material": "R-3m Ti₈C₅(01-12) on P4/mmm FePt(001)", "family": "joints between two conductors", "design": {"substrate": "FePt", "film": "Ti8C5", "fit": 1}, "method": "One abrupt interface between two stoichiometric slabs in vacuum, at 0 K, with the film strained to the substrate. Each crystal was relaxed beforehand in r²SCAN+rVV10 in VASP. The learned potential PET-MAD ranked its faces and endings, and with D3 chose the arrangement, and but for a ferromagnet set the film's thinning and inner displacements and each slab's far face, which DFT holds as they are. r²SCAN+rVV10 in our DFT code (PAW, 480 eV, dipole correction) relaxed up to 6 Å on each side of the interface, and the same atoms of each slab alone, for up to three pairs of endings. The values are those of the pair with the highest work of separation less what its two cuts cost in the potential.", "check_against_measurements": {"summary": "The works were compared with published values for 30 pairs. The 6 pairs of solid elements, whose values rest on estimated surface energies, were 0.27 J/m² off (root mean square), but the 24 of a metal on a carbide, nitride or boride, mostly measured as liquid drops and then raised by 28% (the median by which the solid metals' calculated surface energies exceed their liquids' measured surface tensions), were 1.3 J/m² too high on average, and their differences hardly beat predicting none (1.15 against 1.26 J/m²). The work functions of 41 faces, nearly all of elements, were 0.31 eV off, and 0.11 eV too low on average. Works between other compounds, and the distance, are unchecked. About a fifth of the library was added after this comparison: most of its magnets, ordered alloys and semimetals, every crystal of over 24 atoms, and those with Pr, Nd or a noble gas.", "properties": {"work of separation": {"bar": "missed, with an error in a change of 1.18 J/m², against a bar of 0.45 and 1.44 for predicting no change", "least_change_taken_as_resolved": "1.45 J/m²"}, "contact potential": {"bar": "missed, with an error in a change of 0.41 eV, against a bar of 0.30 and 0.82 for predicting no change", "least_change_taken_as_resolved": "0.45 eV"}}}, "known_limit": "Where a line on other endings gives only their values, their warnings weren't printed. Such an ending may have a field, charge in its bands, next to no gap or rearranged atoms, as about half of those in a test of junctions did.", "warnings": ["Nothing tests whether the two crystals would react, or whether this interface could be grown. Other faces, endings or oxygen contents can give very different values."], "substrate": {"formula": "FePt", "space_group": "P4/mmm", "lattice_lengths_A": [2.727, 2.727, 3.709], "face": "(001)", "cells_in_the_ending": 1, "outer_planes_before_relaxing": "Pt, Fe at 1.9 Å", "bare_work_function_eV": 5.2}, "film": {"formula": "Ti8C5", "space_group": "R-3m", "lattice_lengths_A": [6.117, 6.117, 14.826], "face": "(01-12)", "cells_in_the_ending": 1, "outer_planes_before_relaxing": "Ti₄C₂, Ti₄C₃ at 2.2 Å", "bare_work_function_eV": 3.69}, "fit": "1 cell of Ti₈C₅(01-12) on 5 of FePt(001), with [2-1-10] along [120], in 37.2 Å² and 79 atoms; the film is strained by +0.4% and −0.3% in the plane and −0.2% along its normal", "values": {"work_of_separation_J_per_m2": 3.83, "shortest_distance_across_A": 2.18, "contact_potential_eV": -1.52}, "standard_errors": {}, "definitions": {"work_of_separation_J_per_m2": "The energy to part the interface into two relaxed slabs, with the film still strained.", "shortest_distance_across_A": "The shortest distance between an atom of the substrate and one of the film.", "contact_potential_eV": "The film's work function less the substrate's, on the bare faces that join."}, "search": ["the learned potential PET-MAD, with D3's dispersion, relaxed 32 placings of 4 pairs of endings, and has a work of separation of 4.11 J/m² for this one", "FePt ends, before relaxing and in one cell of its face, in Pt, Fe at 1.9 Å", "Ti₈C₅ ends, before relaxing and in one cell of its face, in Ti₄C₂, Ti₄C₃ at 2.2 Å", "the potential has no spin, and was given Cr in place of Fe", "in the search, ferromagnetic FePt kept its bulk's structure throughout"], "other_endings": ["in the same DFT with FePt ending in Fe, Pt at 1.9 Å, which ranks 0.17 J/m² behind: contact potential −0.85 eV and work of separation 3.64 J/m²", "in the same DFT with FePt ending in Fe, Pt at 1.9 Å and Ti₈C₅ ending in Ti₄C₃, Ti₄C₂ at 2.2 Å, which ranks 0.32 J/m² behind: contact potential −0.49 eV and work of separation 3.49 J/m²"], "bonding": "shortest distance across 2.18 Å (C–Pt, the film's atom first); contacts within 1.17 times their covalent radii and 0.7 Å of both atoms' shortest: C–Pt 5.4 per nm² at 2.18–2.19 Å, Ti–Pt 21.5 per nm² at 2.48–3.22 Å", "structure": {"cell_A": [[2.727, 5.454, 0.0], [-5.454, 2.727, 0.0], [0.0, 0.0, 40.32]], "symbols": "Fe Pt Fe Pt Fe Pt Fe Pt Fe Pt Fe Pt Fe Pt Fe Pt Fe Pt Fe Pt Fe Pt Fe Pt Fe Pt Fe Pt Fe Pt Fe Pt Fe Pt Fe Pt Fe Pt Fe Pt Ti Ti C C C Ti Ti Ti Ti C C Ti Ti Ti Ti C C C Ti Ti Ti Ti C C Ti Ti Ti Ti C C C Ti Ti Ti Ti C C Ti Ti", "substrate_atoms": 40, "positions_from_the_learned_potential_A": [[-2.73, 2.73, 7.17], [-1.36, 4.09, 9.03], [-2.73, 2.73, 10.88], [-1.36, 4.09, 12.73], [-2.73, 2.73, 14.59], [-1.36, 4.09, 16.44], [-2.73, 2.73, 18.3], [-1.36, 4.09, 20.15], [-2.73, 5.45, 7.17], [-1.36, 6.82, 9.03], [-2.73, 5.45, 10.88], [-1.36, 6.82, 12.73], [-2.73, 5.45, 14.59], [-1.36, 6.82, 16.44], [-2.73, 5.45, 18.3], [-1.36, 6.82, 20.15], [0.0, 0.0, 7.17], [-4.09, 4.09, 9.03], [0.0, 0.0, 10.88], [-4.09, 4.09, 12.73], [0.0, 0.0, 14.59], [-4.09, 4.09, 16.44], [0.0, 0.0, 18.3], [-4.09, 4.09, 20.15], [-0.0, 2.73, 7.17], [1.36, 4.09, 9.03], [-0.0, 2.73, 10.88], [1.36, 4.09, 12.73], [-0.0, 2.73, 14.59], [1.36, 4.09, 16.44], [-0.0, 2.73, 18.3], [1.36, 4.09, 20.15], [-0.0, 5.45, 7.17], [-1.36, 1.36, 9.03], [-0.0, 5.45, 10.88], [-1.36, 1.36, 12.73], [-0.0, 5.45, 14.59], [-1.36, 1.36, 16.44], [-0.0, 5.45, 18.3], [-1.36, 1.36, 20.15], [-3.86, 2.61, 33.0], [-2.44, 5.44, 33.0], [2.28, 4.72, 33.14], [-1.86, 3.38, 33.15], [-0.48, 6.1, 33.08], [0.18, 4.13, 32.99], [-1.23, 1.3, 32.99], [-0.41, 6.06, 30.93], [2.19, 4.76, 30.92], [0.21, 4.05, 30.94], [-1.15, 1.32, 30.94], [-1.77, 3.33, 30.91], [0.83, 2.04, 30.91], [0.25, 3.98, 28.84], [-1.08, 1.34, 28.84], [-1.82, 3.36, 28.8], [2.28, 4.72, 28.8], [0.91, 1.99, 28.79], [-3.88, 2.73, 28.74], [-2.56, 5.39, 28.74], [-4.47, 4.69, 26.69], [-1.88, 3.4, 26.66], [-3.85, 2.67, 26.66], [-2.49, 5.4, 26.65], [-3.09, 7.41, 26.64], [-0.5, 6.11, 26.6], [-3.82, 2.61, 24.57], [-2.42, 5.42, 24.56], [2.3, 4.72, 24.5], [-1.78, 3.35, 24.53], [-0.44, 6.08, 24.48], [0.24, 4.1, 24.46], [-1.18, 1.28, 24.48], [-0.33, 5.98, 22.34], [2.32, 4.8, 22.43], [0.28, 4.03, 22.31], [-1.11, 1.32, 22.35], [-1.79, 3.29, 22.47], [0.82, 2.08, 22.39]], "relaxed_positions_A": [[-2.73, 2.73, 7.17], [-1.36, 4.09, 9.03], [-2.73, 2.73, 10.88], [-1.36, 4.09, 12.73], [-2.73, 2.73, 14.59], [-1.37, 4.11, 16.47], [-2.63, 2.61, 18.29], [-1.41, 4.16, 20.02], [-2.73, 5.45, 7.17], [-1.36, 6.82, 9.03], [-2.73, 5.45, 10.88], [-1.36, 6.82, 12.73], [-2.73, 5.45, 14.59], [-1.36, 6.82, 16.45], [-2.76, 5.59, 18.29], [-1.36, 6.83, 20.2], [0.0, 0.0, 7.17], [-4.09, 4.09, 9.03], [0.0, 0.0, 10.88], [-4.09, 4.09, 12.73], [0.0, 0.0, 14.59], [-4.09, 4.08, 16.51], [-0.11, -0.07, 18.29], [-4.07, 4.03, 19.88], [0.0, 2.73, 7.17], [1.36, 4.09, 9.03], [0.0, 2.73, 10.88], [1.36, 4.09, 12.73], [0.0, 2.73, 14.59], [1.35, 4.09, 16.4], [-0.04, 2.75, 18.27], [1.3, 4.04, 20.23], [0.0, 5.45, 7.17], [-1.36, 1.36, 9.03], [0.0, 5.45, 10.88], [-1.36, 1.36, 12.73], [0.0, 5.45, 14.59], [-1.35, 1.36, 16.4], [0.08, 5.49, 18.3], [-1.31, 1.38, 20.23], [-3.46, 2.58, 32.99], [-2.05, 5.41, 32.99], [2.67, 4.69, 33.14], [-1.46, 3.35, 33.14], [-0.09, 6.07, 33.07], [0.57, 4.1, 32.99], [-0.84, 1.27, 32.98], [-0.01, 6.03, 30.92], [2.59, 4.73, 30.91], [0.61, 4.02, 30.93], [-0.76, 1.29, 30.93], [-1.37, 3.3, 30.91], [1.22, 2.01, 30.9], [0.64, 3.95, 28.83], [-0.68, 1.31, 28.83], [-1.42, 3.33, 28.79], [2.67, 4.69, 28.79], [1.31, 1.96, 28.78], [-3.49, 2.7, 28.73], [-2.16, 5.36, 28.73], [-4.07, 4.65, 26.68], [-1.48, 3.35, 26.64], [-3.45, 2.64, 26.64], [-2.09, 5.36, 26.63], [-2.69, 7.37, 26.63], [-0.1, 6.07, 26.59], [-3.41, 2.58, 24.54], [-2.02, 5.37, 24.54], [2.7, 4.68, 24.48], [-1.36, 3.29, 24.5], [-0.03, 6.03, 24.47], [0.65, 4.05, 24.42], [-0.78, 1.24, 24.43], [0.01, 5.94, 22.3], [2.71, 4.75, 22.37], [0.7, 3.95, 22.32], [-0.7, 1.28, 22.33], [-1.34, 3.26, 22.4], [1.28, 1.99, 22.26]], "largest_force_eV_per_A": 0.048}, "run_times": ["structure search with the learned potential PET-MAD and D3 (79 atoms): 158 s on 16 vCPUs (AMD EPYC).", "r²SCAN+rVV10 relaxation of a slab in our DFT code, 7 runs (39 to 79 atoms): 50 to 3,402 s each on 16 vCPUs (AMD EPYC, Intel Xeon).", "r²SCAN+rVV10 single point of a slab in our DFT code, 7 runs (39 to 79 atoms): 24 to 981 s each on 16 vCPUs (AMD EPYC, Intel Xeon)."]}